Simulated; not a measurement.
{"formula": "C13H9CoNO5", "space_group": "C2/c", "property": "effective masses", "method": {"name": "r²SCAN+rVV10 without spin–orbit coupling or phonons, as the bare bands' conductivity masses, averaged over each edge's carriers at 300 K", "program": "The DFT code and BoltzTraP2 26.3.1", "known_error": "We have no test on magnets or on bands as narrow as its electrons' and holes', whose masses depend strongly on the functional, and whose real carriers often hop as small polarons."}, "notes": ["A carrier's mass is the harmonic mean over directions.", "The distance to the next band is the least at one k-point, among the states within 0.1 eV of the edge.", "A density-of-states mass is that of one band with both spins which would hold as many carriers.", "The moments are held in their order, which a real crystal may have lost at 300 K. Another order, even of nearly the same energy, can halve or double a heavy mass.", "Values are capped at 50 mₑ. A heavier mass is only rough, and the interpolation's noise can make it far too light.", "Coordinates of k are in the reciprocal axes of the conventional cell.", "The remaining notes are on the crystal's structure and ground state.", "Without a U, the gap in r²SCAN+rVV10 of a compound with moments on an open d shell can be several times too narrow.", "r²SCAN+rVV10 can choose the wrong magnetic order, or give one to a crystal that really has none."], "caution": "Some of these results are doubtful; see the notes after them.", "structure": {"cell": {"a": 19.941, "b": 9.177, "c": 6.992, "beta": 106.45}, "sites": [["N", "4e", 0, 0.2593, 0.25], ["H", "4e", 0, 0.6755, 0.25], ["H", "8f", 0.1125, 0.464, 0.8439], ["H", "8f", 0.1068, 0.2604, 0.3365], ["H", "8f", 0.1851, 0.1355, 0.2142], ["H", "8f", 0.1929, 0.2741, 0.638], ["Co", "4a", 0, 0, 0], ["C", "4e", 0, 0.5576, 0.25], ["C", "8f", 0.0617, 0.3304, 0.3003], ["C", "8f", 0.0625, 0.4805, 0.302], ["C", "8f", 0.1073, 0.1513, 0.8332], ["C", "8f", 0.1814, 0.2014, 0.918], ["C", "8f", 0.2137, 0.1875, 0.1224], ["C", "8f", 0.2183, 0.2637, 0.7963], ["O", "4e", 0, 0.1143, 0.25], ["O", "8f", 0.071, 0.143, 0.954], ["O", "8f", 0.0865, 0.1249, 0.6488]], "relaxed_in": "r²SCAN+rVV10", "starting_structure": "a measured one from the Crystallography Open Database"}, "values": {"electron_mass_mₑ": 3.9, "electron_masses_by_direction_mₑ": {"at 33° from [101]": 2.6, "at 20° from [10−1]": 4.0, "along b": 6.8}, "electron_density_of_states_mass_mₑ": 2.5, "effective_density_of_conduction_states_at_300_K_per_cm3": 9.7e+19, "conduction_bottom_at": "zone-boundary point k = (1, 0, 0)", "distance_to_the_next_conduction_band_of_its_spin_eV": 0.0, "distance_to_the_conduction_bottom_of_the_other_spin_eV": 0.27, "hole_mass_mₑ": 8.1, "hole_masses_by_direction_mₑ": {"along c": 2.8, "along b": "over 50", "normal to the bc plane": "over 50"}, "hole_density_of_states_mass_mₑ": 5.7, "effective_density_of_valence_states_at_300_K_per_cm3": 3.4e+20, "valence_top_at": "zone-boundary point k = (0.5, 0.5, 0)", "distance_to_the_next_valence_band_of_its_spin_eV": 0.28, "distance_to_the_valence_top_of_the_other_spin_eV": 0.6}, "ground_state": {"method": "r²SCAN+rVV10", "program": "dft", "energy_above_hull_meV_per_atom": 252, "magnetic_order": "ferromagnetic", "kind_of_order_is_decided_in_this_method": false}, "notes_on_the_results": {"notes": ["Holes, whose edge lies at the zone-boundary point k = (0.5, 0.5, 0): 2.79 mₑ along c, 97 along b and 1100 normal to the bc plane, with a harmonic mean of 8.11. Their density-of-states mass, that of one band with both spins which would hold as many carriers as all their valleys do, is 5.72 mₑ. At the edge's own wavevector, the next band of its spin lies 0.41 eV lower. Among the states within 0.1 eV of the edge, that vertical distance falls to about 0.28 eV. The other spin's edge lies about 0.60 eV lower.", "HSE06 puts the conduction bottom at zone-boundary point k = (0.5, 0.5, 0), so the electrons' masses may differ from these.", "The gap of these bands, 1.22 eV, is well under HSE06's, 3.05, but HSE06 can overstate the gaps of such compounds, so either may be the nearer.", "The remaining notes are on the crystal's structure and ground state.", "The crystal's relaxation moved far from the starting structure.", "The magnetic order is undecided, since the lowest states are too close to rank with confidence."]}, "run_times": {"this_property": ["r²SCAN+rVV10 single point with band energies, 6 runs (58 atoms, 72 k-points, spin-polarised): from 44 s (bands at 1 k-point) to 2.6 min (bands at 320 k-points) on 16 vCPUs (AMD EPYC), summing to 11 min.", "BoltzTraP2, band interpolation and Boltzmann transport (58 atoms, 13 bands, 325 irreducible k-points): 5 s on 4 vCPUs (Intel Xeon).", "Together these used 3.0 vCPU-hours."]}}